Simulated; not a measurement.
{"formula": "Cs3Sc2US6", "space_group": "C2/m", "property": "band gap", "method": {"name": "HSE06, without phonons or spin–orbit coupling", "program": "dft", "known_error": "We have no test on such magnets, and in our tests on four magnetic dioxides of actinides HSE06 missed the measured gap by 0.3 eV on average."}, "notes": ["The least direct gap is taken within one spin.", "HSE06's band edges were sought on its k-mesh, at points where the ground state's bands lie at or near their edges, and where its own levels pointed to a narrower gap. So a place that symmetry doesn't fix is usually taken from those bands, and is only rough.", "HSE06 with spin–orbit coupling isn't set up here for magnets.", "Spin–orbit coupling, which is left out, splits a partly filled f shell, and may change this gap markedly.", "Coordinates of k are in the reciprocal axes of the conventional cell.", "The remaining notes are on the crystal's structure and ground state.", "A partly filled 5f shell has several states in r²SCAN, and a calculation can end in one that is up to 0.1 eV per atom above the lowest, with another gap and another ranking of the magnetic orders.", "The ground state's moments on uranium are the spins alone, without the orbital moments that spin–orbit coupling brings. The real moments on uranium, and their order, may be quite different, or they may vanish.", "r²SCAN puts the filled 5f levels of uranium too high and the empty ones too low, which can close a gap, and then makes its magnetic order unreliable.", "r²SCAN+rVV10 can give a metal moments that are too large, or that the real one lacks, and can choose the wrong order."], "caution": "The crystal's structure or ground state is in some doubt; see the notes after the results.", "structure": {"cell": {"a": 6.863, "b": 11.884, "c": 8.298, "beta": 106.01}, "sites": [["Cs", "2a", 0, 0, 0], ["Cs", "4g", 0, 0.3354, 0], ["Sc", "4h", 0, 0.1668, 0.5], ["U", "2d", 0, 0.5, 0.5], ["S", "4i", 0.2086, 0, 0.6774], ["S", "8j", 0.2348, 0.3247, 0.6785]], "relaxed_in": "r²SCAN+rVV10", "starting_structure": "a calculated one from the Alexandria database"}, "values": {"band_gap_eV": 0.47, "gap_type": "indirect", "valence_top_at": "near k = (0.31, 1, −0.13)", "conduction_bottom_at": "zone-boundary point k = (0, 1, 0)", "least_direct_gap_eV": 0.55, "least_direct_gap_at": "zone-boundary point k = (0, 1, 0)", "band_gap_with_spin_orbit_eV": null}, "ground_state": {"method": "r²SCAN+rVV10", "program": "dft", "energy_above_hull_meV_per_atom": 13, "band_gap_eV": 0.0, "band_gap_with_spin_orbit_eV": 0.0, "magnetic_order": "ferromagnetic", "kind_of_order_is_decided_in_this_method": false}, "notes_on_the_results": {"notes": ["At their nearest, the two edges' k-points lie 0.28 Å⁻¹ apart.", "Both edges belong to the majority spin.", "The remaining notes are on the crystal's structure and ground state.", "The magnetic order is undecided, since the lowest states are too close to rank with confidence.", "The ground state's bands, in r²SCAN+rVV10, touch or overlap only slightly, and that functional can close a real gap."]}, "run_times": {"this_property": ["HSE06 single point with band energies, 2 runs (12 atoms, 48 k-points, spin-polarised): 13 min (bands at 6 k-points) and 17 min (bands at 5 k-points) on 16 vCPUs.", "HSE06 single point with band energies (12 atoms, 48 k-points, bands at 6 k-points, spin-polarised): 3.8 min on 32 vCPUs (Intel Xeon).", "PBEsol+U single point, 2 runs (12 atoms, 12 k-points, spin-polarised): 22 s to 3.5 min each on 4 vCPUs (Intel Xeon).", "PBEsol+U search for the lowest filling of the orbitals (12 atoms, 12 k-points, spin-polarised, light settings): 2.7 min on 4 vCPUs (Intel Xeon).", "Together these used 10 vCPU-hours."]}}